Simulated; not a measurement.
{"formula": "Cs2ThCl4F2", "space_group": "C2/m", "property": "effective masses", "method": {"name": "r²SCAN+rVV10 without spin–orbit coupling or phonons, as the bare bands' conductivity masses, averaged over each edge's carriers at 300 K", "program": "The DFT code and BoltzTraP2 26.3.1"}, "notes": ["A carrier's mass is the harmonic mean over directions.", "The distance to the next band is the least at one k-point, among the states within 0.1 eV of the edge.", "A density-of-states mass gives the effective density of states at 300 K, and can lie under the conductivity mass where a band isn't parabolic.", "In reality an actinide's 5f bands are much changed by spin–orbit coupling and by correlation, which are left out, so the figures for any edge that is made of them are only a rough guide.", "Coordinates of k are in the reciprocal axes of the conventional cell.", "The remaining notes are on the crystal's structure and ground state.", "The gap of a halide in r²SCAN+rVV10 is typically 25 to 35% too narrow, by our tests."], "caution": "Some of these results are doubtful; see the notes after them.", "values": {"electron_mass_mₑ": 16, "electron_masses_by_direction_mₑ": {"along b": 11, "at 13° from [10−1]": 16, "at 25° from [101]": 27}, "electron_density_of_states_mass_mₑ": 11, "effective_density_of_conduction_states_at_300_K_per_cm3": 9.1e+20, "conduction_bottom_at": "near k = (0.39, 0, 0.18)", "distance_to_the_next_conduction_band_eV": 0.01, "hole_mass_mₑ": 4.6, "hole_masses_by_direction_mₑ": {"at 18° from [101]": 2.3, "along b": 6.6, "at 21° from [10−1]": 14}, "hole_density_of_states_mass_mₑ": 6.0, "effective_density_of_valence_states_at_300_K_per_cm3": 3.7e+20, "valence_top_at": "zone-boundary point k = (0, 0, 0.5)", "distance_to_the_next_valence_band_eV": 0.01}, "structure": {"cell": {"a": 12.015, "b": 7.74, "c": 5.846, "beta": 100.33}, "sites": [["Cs", "4i", 0.3356, 0, 0.6788], ["Th", "2a", 0, 0, 0], ["Cl", "8j", 0.1032, 0.2556, 0.7923], ["F", "4i", 0.1416, 0, 0.2833]], "relaxed_in": "r²SCAN+rVV10", "starting_structure": "a calculated one, made by putting other elements into a structure from the Materials Project or the Crystallography Open Database and relaxing it with the learned potential PET-OMat"}, "ground_state": {"method": "r²SCAN+rVV10", "program": "dft", "energy_above_hull_meV_per_atom": 63, "magnetic_order": "none"}, "notes_on_the_results": {"notes": ["HSE06 puts the conduction bottom at Γ, so the electrons' masses may differ from these."], "on_the_method": {"known_error": "We have no test on bands as narrow as its electrons' and holes', whose masses depend strongly on the functional, and whose real carriers often hop as small polarons."}}, "run_times": {"this_property": ["r²SCAN+rVV10 single point with band energies, 5 runs (9 atoms, 36 k-points): from 5 s (bands at 67 k-points) to 30 s (bands at 320 k-points) on 16 vCPUs (Intel Xeon), summing to 77 s.", "r²SCAN+rVV10 single point with band energies (9 atoms, 36 k-points, bands at 1 k-point): 12 s on 4 vCPUs (Intel Xeon).", "BoltzTraP2, band interpolation and Boltzmann transport (9 atoms, 10 bands, 580 irreducible k-points): 6 s on 4 vCPUs (AMD EPYC).", "Together these used 22 vCPU-minutes."]}}